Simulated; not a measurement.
{"formula": "BaSr2Ga", "space_group": "I4/mmm", "property": "Bader charges", "method": {"name": "r²SCAN, with Bader's analysis of the density", "program": "our DFT code", "known_error": "In our tests on over 100 crystals, our DFT code's and VASP's mean charges of an element differed by 0.01 e in the median, and by about 0.3 e at most, in perchlorates, where our DFT code's match a calculation with all the electrons."}, "notes": ["Sites are numbered by element in the order of the structure's list, and are given only where an element's atoms differ by 0.05 e or more.", "A Bader charge is not an oxidation state: in a salt it's usually smaller, and in an alloy it also counts how the atoms share the space.", "Our own script averages the atoms' charges, and gives any maximum of the density on a bond between two like atoms of a non-metal or metalloid to those atoms.", "Electrons between the atoms, as in an electride, count as an atom's unless the density has a maximum there."], "values": {"mean_charges_e": {"Ba": 0.89, "Sr": 0.44, "Ga": -1.77}, "charges_of_unlike_sites_e": {"Sr1": -0.15, "Sr2": 1.03}, "mean_basin_volumes_Å3": {"Ba": 36.9, "Sr": 45.6, "Ga": 49.1}}, "structure": {"cell": {"a": 5.784, "c": 21.184}, "sites": [["Ba", "4e", 0, 0, 0.1609], ["Sr", "4c", 0, 0.5, 0], ["Sr", "4e", 0, 0, 0.3357], ["Ga", "4d", 0, 0.5, 0.25]], "relaxed_in": "r²SCAN", "starting_structure": "a calculated one from the Alexandria database"}, "ground_state": {"method": "r²SCAN", "program": "our DFT code", "energy_above_hull_meV_per_atom": 51, "magnetic_order": "none"}, "run_times": {"this_property": ["Our DFT code, r²SCAN single point with Bader charges (8 atoms, 243 k-points): 22 s on 4 vCPUs (AMD EPYC)."]}}